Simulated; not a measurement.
{"formula": "NiSi", "space_group": "P2_13", "property": "orbital make-up of the electronic states", "method": {"name": "r²SCAN, with Löwdin's projections of the states", "program": "our DFT code", "known_error": "In our tests on 61 crystals, our DFT code and VASP agreed within 0.05 eV on a centre and 1 point on a share nine times in ten, but another choice of orbitals often changes a share by 10 to 60% of itself, and typically moves a centre by 0.1 eV, or by 0.3 for an early metal's d and 0.7 for a metal's p."}, "notes": ["Our DFT code projects the states on free atoms' orbitals, made orthogonal by Löwdin's method, and our own script averages over energy, so counts and shares are approximate.", "A shell's centre is the mean energy of the middle 80% of its filled states, over all its element's atoms, and its marks are the means around their 10% and 90% points. Its count includes its share of the bonds, so a formally empty shell has one too.", "Energies are from the Fermi level, and states are counted down to −12 eV, or −17 for Si 3p. A shell may have gaps between its marks, so its centre is a mean and needn't be a level. Weight in a distant band can pull a mark far out, and the centre too.", "Densities of states are of both spins, and are converged to about 5%, except beside narrow peaks and in dips. Those at the Fermi level are averaged over about 0.1 eV, so beside a steep edge they take in its tail.", "The rest of the states lies in shells that aren't named, such as most elements' outer s, or in no orbital, as between the atoms. Most metals' empty p shells aren't projected on, so their neighbours' counts and shares take in part of that weight.", "The remaining notes are on the crystal's structure and ground state.", "The measured crystal that matches it was made under high pressure, and may be only metastable at normal pressure.", "A real form can lie above another if it is made at high pressure or temperature. DFT can also misrank two forms, as r²SCAN puts rutile above anatase, and hcp Co above bcc."], "structure": {"cell": {"a": 4.464}, "sites": [["Ni", "4a", 0.1013, 0.1013, 0.1013], ["Si", "4a", 0.4032, 0.4032, 0.4032]], "relaxed_in": "r²SCAN", "starting_structure": "a measured one from the Crystallography Open Database"}, "values": {"filled_shells": {"Ni 3d": {"electrons_per_atom": 8.9, "centre_eV": -3.4, "lower_mark_eV": -5.4, "upper_mark_eV": -1.8}, "Si 3p": {"electrons_per_atom": 2.9, "centre_eV": -6.08, "lower_mark_eV": -10.9, "upper_mark_eV": -2.1}}, "states_at_the_fermi_level_per_eV_per_atom": 0.3, "mean_states_per_eV_per_atom_in_ranges_from_the_fermi_level": {"−1.5 to 0 eV": 0.32, "−0.3 to 0 eV": 0.34, "0 to 0.3 eV": 0.31, "0 to 1.5 eV": 0.4}, "shares_at_the_fermi_level_percent": {"Ni 3d": 55, "Si 3p": 21, "the rest": 24}, "states_at_the_fermi_level_per_eV_per_atom_of_its_element": {"Ni 3d": 0.34, "Si 3p": 0.13}}, "ground_state": {"method": "r²SCAN", "program": "our DFT code", "energy_above_hull_meV_per_atom": 108, "magnetic_order": "none"}, "notes_on_the_results": {"notes": ["Within 1.5 eV of the Fermi level the density of states, per eV and atom and averaged over about 0.1 eV, is highest (0.57) at +0.60 eV. Within 1.5 eV of the Fermi level it is lowest (0.15) at the lower end of that range.", "The remaining notes are on the crystal's structure and ground state.", "The crystal lies 108 meV per atom above another structure of this formula, a measured one (COD 2300558) in space group Pnma."]}, "run_times": {"this_property": ["Our DFT code, r²SCAN single point with density of states (8 atoms, 8×8×8 k-mesh, 15×15×15 k-mesh for the density of states): 59 s on 4 vCPUs (Intel Xeon)."]}}